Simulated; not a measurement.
{"formula": "ZnS", "space_group": "P6_3mc", "property": "Raman spectrum", "method": {"name": "harmonic modes at Γ, from force constants, Born charges and Raman tensors by perturbation theory in r²SCAN, with Placzek's formula for a powder's areas at 532 nm and 300 K, off resonance", "program": "The DFT code, with our own scripts for the modes, their symmetries and their areas", "known_error": "In our tests on 40 insulators, half of 110 measured Raman lines were met within 1.4%, and nine in ten within 7%; the line of largest area was the one that is measured strongest in 8 of 10 crystals (whose spectra we took from memory), and no efficiency was set against a measured one."}, "notes": ["Strongest means of largest area. Widths aren't calculated, and a narrow line may stand taller.", "Only a few kinds of bond are examined in naming a mode's motion, so it may also stretch others.", "Polar modes are given at their transverse frequencies, with only the Raman area that is scattered within about 15 cm⁻¹ of those. Their longitudinal and oblique waves scatter at other frequencies, and are left out of the lines, the total and the shares.", "The remaining notes are on the crystal's structure and ground state.", "The gap in r²SCAN is typically 20 to 30% too narrow, by our tests."], "caution": "Some of these results are doubtful; see the notes after them.", "values": {"lines_allowed_by_symmetry": 10, "strongest_line_cm-1": 277, "strongest_line_percent_of_area": 36, "strongest_line_efficiency_1e-9_per_cm_per_sr": 15, "total_efficiency_1e-9_per_cm_per_sr": 43, "lines": [{"frequency_cm-1": 57, "symmetry": "E2", "area_percent_of_strongest": 9, "kinetic_energy_and_motion": "Zn 72%, S 28%"}, {"frequency_cm-1": 58, "symmetry": "E2", "area_percent_of_strongest": 34, "kinetic_energy_and_motion": "Zn 72%, S 28%"}, {"frequency_cm-1": 72, "symmetry": "E1", "area_percent_of_strongest": 4, "kinetic_energy_and_motion": "Zn 76%, S 24%"}, {"frequency_cm-1": 196, "symmetry": "A1", "area_percent_of_strongest": 3, "kinetic_energy_and_motion": "Zn 97%"}, {"frequency_cm-1": 272, "symmetry": "A1", "area_percent_of_strongest": 50, "kinetic_energy_and_motion": "S 67%, Zn 33%; stretches Zn–S"}, {"frequency_cm-1": 274, "symmetry": "E1", "area_percent_of_strongest": 57, "kinetic_energy_and_motion": "S 67%, Zn 33%; stretches Zn–S"}, {"frequency_cm-1": 277, "symmetry": "E2", "area_percent_of_strongest": 100, "kinetic_energy_and_motion": "S 72%, Zn 28%; stretches Zn–S"}, {"frequency_cm-1": 282, "symmetry": "E2", "area_percent_of_strongest": 3, "kinetic_energy_and_motion": "S 72%, Zn 28%; stretches Zn–S"}, {"frequency_cm-1": 285, "symmetry": "E1", "area_percent_of_strongest": 1, "kinetic_energy_and_motion": "S 75%, Zn 25%; stretches Zn–S"}, {"frequency_cm-1": 339, "symmetry": "A1", "area_percent_of_strongest": 16, "kinetic_energy_and_motion": "S 97%; stretches Zn–S"}], "optical_modes_by_where_symmetry_allows_them": {"Raman": "4E2", "Raman and infrared": "3A1 + 3E1", "neither Raman nor infrared": "4B1"}, "mean_electronic_permittivity": 5.41}, "measured": ["Measured on ZnS (phase not stated): electronic permittivity 5.", "Measured on ZnS (phase not stated): electronic permittivity 5.14 (298 K).", "Measured on ZnS (ZnS type): electronic permittivity 5.07."], "structure": {"cell": {"a": 3.809, "c": 12.466}, "sites": [["Zn", "2a", 0, 0, 0], ["Zn", "2b", "1/3", "2/3", 0.2499], ["S", "2a", 0, 0, 0.1871], ["S", "2b", "1/3", "2/3", 0.4375]], "relaxed_in": "r²SCAN", "starting_structure": "a measured one from the Crystallography Open Database"}, "ground_state": {"method": "r²SCAN", "program": "dft", "energy_above_hull_meV_per_atom": 0, "magnetic_order": "none"}, "notes_on_the_results": {"notes": ["With a least direct gap of only 2.74 eV in r²SCAN, the Raman strengths are rough, and in our test a gap of 1.2 eV gave ZnO the wrong strongest line. They grow fast as a gap narrows, so any error in the gap shows in them, and a laser of 2.33 eV that is near the real gap, or above it, gives other strengths, by resonance.", "A separate calculation of its harmonic spectrum, by frozen waves, found no imaginary mode at its own wavevectors."]}, "run_times": {"this_property": ["r²SCAN DFPT Γ-point phonons, permittivity and Born charges with their ground state (8 atoms, 147 k-points, further k-points of its own for the field's response): 23 s on 16 vCPUs (AMD EPYC).", "r²SCAN DFPT Raman tensors and χ⁽²⁾ with their ground state (8 atoms, 72 k-points, 300-point k-mesh for the density and further k-points of its own for the field's response): 1.7 min on 16 vCPUs (AMD EPYC).", "Together these used 33 vCPU-minutes."]}}